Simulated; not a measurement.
{"formula": "RbKS", "space_group": "Pnma", "property": "large polarons", "method": {"name": "r²SCAN+rVV10, by Fröhlich's model and Feynman's solution of it, from the band masses, the Born charges and the vibrations at Γ, with the response to a field in r²SCAN", "program": "dft", "known_error": "In our tests on six simple semiconductors and halides, the electrons' coupling lay within 20% of the value that follows from measurements in five (listed by Devreese, arXiv:cond-mat/0004497) and was half of it in CuCl (whose measured phonon we took from memory), and holes, edges of d or f bands and compounds of Pb, Bi or Po weren't tested."}, "notes": ["Masses are in electron masses, at the polar phonons' energy from each band edge, and α is the Fröhlich coupling. The model leaves out short-range forces, which can trap a carrier whatever its α.", "The remaining notes are on the crystal's structure and ground state.", "The gap in r²SCAN+rVV10 is typically 20 to 30% too narrow, by our tests."], "caution": "The crystal's structure or ground state is in some doubt; see the notes after the results.", "values": {"electron_frohlich_coupling": 2.32, "electron_polaron_binding_meV": 61, "electron_polaron_mass_m_e": 0.51, "hole_frohlich_coupling": 6.3, "hole_polaron_binding_meV": null, "hole_polaron_mass_m_e": null, "mean_longitudinal_polar_phonon_meV": 25}, "structure": {"cell": {"a": 8.135, "b": 4.977, "c": 9.38}, "sites": [["Rb", "4c", 0.0209, 0.25, 0.1821], ["K", "4c", 0.1502, 0.25, 0.576], ["S", "4c", 0.2635, 0.25, 0.8923]], "relaxed_in": "r²SCAN+rVV10", "starting_structure": "a calculated one from the Materials Project"}, "ground_state": {"method": "r²SCAN+rVV10", "program": "dft", "energy_above_hull_meV_per_atom": 0, "magnetic_order": "none"}, "notes_on_the_results": {"notes": ["ε∞ is 3.25 and ε₀ is 7.57, and 1/ε∞ − 1/ε₀, as a mean over directions, is 0.176. The longitudinal polar modes that screen most lie between 12 and 30 meV.", "Electrons, at Γ: the conductivity mass is 0.32, and α uses ⟨√m⟩² = 0.32. Summed over the polar modes, α is 2.32, and with a mean phonon of 25 meV the length √(ħ/2mω) is 21.7 Å. The polaron is bound by 60.8 meV, and its mass is 0.51.", "Holes, at Γ: the conductivity mass is 1.9, and α uses ⟨√m⟩² = 2.4. Summed over the polar modes, α is 6.30, and with a mean phonon of 25 meV the length √(ħ/2mω) is 8.0 Å. The polaron is bound by 181 meV, and its mass is 26. With the band's anisotropy, the coupling adds to the polaron's mass, to first order, as α = 8.32 would in a round band. By direction and band, the masses run from about 0.80 to 5.0 or more, so one mass stands for them only roughly. The polaron's binding and mass count as no value, since so strongly coupled a carrier may well trap itself and hop, which a large polaron's model doesn't describe.", "Each band within 0.12 eV of an edge is calculated out to 0.4 Å⁻¹ from it, and interpolated smoothly between the calculated directions. The conductivity mass is from the carriers' mean squared speed in those bands, by Boltzmann's weights. Their kT is set to two fifths of the phonons' energy, so that a parabolic band's current would be carried at that energy.", "For the coupling and the range of masses, a band is taken as a parabola in each direction, which understates α and the polaron's mass where it flattens further out. Where it doesn't reach the phonons' energy, the parabola is fitted where it comes nearest to that, and is rough. In the coupling, a split-off band counts by its Boltzmann factor at 300 K, or is left out if it's over 0.04 eV away and flat in some direction. A polaron's mass is the conductivity mass times the factor that Feynman's whole solution gives for the ellipsoid that best fits its band.", "The remaining notes are on the crystal's structure and ground state.", "Learned potentials relaxed some other structures of this formula and put them higher, and DFT didn't calculate them, so one may still be lower."]}, "run_times": {"this_property": ["r²SCAN+rVV10 finite-difference Γ-point phonons with their ground state (12 atoms, 54 k-points): 48 s on 16 vCPUs (AMD EPYC).", "r²SCAN DFPT permittivity and Born charges with their ground state (12 atoms, 54 k-points, further k-points of its own for the field's response): 13 s on 16 vCPUs (AMD EPYC).", "r²SCAN+rVV10 single point with band energies (12 atoms, 24 k-points, bands at 56 k-points): 8 s on 16 vCPUs (AMD EPYC).", "Together these used 18 vCPU-minutes."]}}